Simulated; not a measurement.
{"series": "Exchange of X in ScX3 with NH3, in the gas", "what_changes": "the ligand X", "about": "These values are gathered from the members' own records, and the series may have further members that aren't given here. A pair of members is compared in the methods that have both. The methods disagree on it if two put it in opposite orders, each by more than any stated margin, and it's otherwise too close to tell if one is within that margin. Signs are counted likewise. A percentage is null where the mean size is within the margin. Agreement between methods doesn't show that they're right.", "quantities": [{"quantity": "the reaction's enthalpy at 298 K, in kJ/mol", "methods_and_checks": ["Single points, in Gaussian bases, on PBE0-D3(BJ) structures, with shared vibrational and spin–orbit terms. CCSD(T) is in a triple-zeta basis, with MP2's correction to quadruple zeta. A member may never have been made. The check that follows covers only the members that are marked as within it. On 30 measured exchange enthalpies (nearly all the mean, per ligand, of replacing all of a centre's halides, methyls or hydrides with HF or water), ωB97M-V is off by a mean of 5 kJ/mol (11%), and passes the marks that were set beforehand."], "members": [{"member": "ScCp3 (X = Cp)", "ωB97M-V": 16.3, "PBE0-D3(BJ)": 17.4, "r²SCAN-D4": 15.4, "ωB97M(2)": 20.2, "CCSD(T)": 13.7}, {"member": "Sc(MeCp)3 (X = MeCp, methylcyclopentadienyl)", "ωB97M-V": 13.0, "PBE0-D3(BJ)": 15.0, "r²SCAN-D4": 9.9, "ωB97M(2)": 17.2, "CCSD(T)": 11.0}, {"member": "ScH3 (X = H)", "ωB97M-V": -116.0, "PBE0-D3(BJ)": -117.7, "r²SCAN-D4": -128.7, "ωB97M(2)": -122.4, "CCSD(T)": -124.9}, {"member": "ScMe3 (X = Me)", "ωB97M-V": -126.7, "PBE0-D3(BJ)": -125.0, "r²SCAN-D4": -130.0, "ωB97M(2)": -131.5, "CCSD(T)": -131.2}, {"member": "ScEt3 (X = Et)", "ωB97M-V": -123.5, "PBE0-D3(BJ)": -121.3, "r²SCAN-D4": -124.1, "ωB97M(2)": -126.0, "CCSD(T)": -123.4}, {"member": "ScF3 (X = F)", "ωB97M-V": 115.2, "PBE0-D3(BJ)": 112.6, "r²SCAN-D4": 119.3, "ωB97M(2)": 117.1, "CCSD(T)": 110.3}, {"member": "ScCl3 (X = Cl)", "ωB97M-V": 87.8, "PBE0-D3(BJ)": 91.1, "r²SCAN-D4": 92.3, "ωB97M(2)": 89.6, "CCSD(T)": 87.0}, {"member": "ScBr3 (X = Br)", "ωB97M-V": 85.9, "PBE0-D3(BJ)": 92.3, "r²SCAN-D4": 92.4, "ωB97M(2)": 92.8, "CCSD(T)": 88.0}, {"member": "Sc(NMe2)3 (X = NMe2, dimethylamido)", "ωB97M-V": -4.1, "PBE0-D3(BJ)": -0.6, "r²SCAN-D4": -0.6, "ωB97M(2)": -1.8, "CCSD(T)": 1.4}, {"member": "Sc(NEtMe)3 (X = NEtMe, ethylmethylamido)", "ωB97M-V": -1.0, "PBE0-D3(BJ)": 2.2, "r²SCAN-D4": 0.7, "ωB97M(2)": 2.7, "CCSD(T)": 7.8}, {"member": "Sc(OMe)3 (X = OMe, methoxo)", "ωB97M-V": 71.8, "PBE0-D3(BJ)": 72.3, "r²SCAN-D4": 75.8, "ωB97M(2)": 75.4, "CCSD(T)": 75.1}, {"member": "Sc(OEt)3 (X = OEt, ethoxo)", "ωB97M-V": 71.8, "PBE0-D3(BJ)": 72.2, "r²SCAN-D4": 75.3, "ωB97M(2)": 76.1, "CCSD(T)": 76.9}, {"member": "Sc(OiPr)3 (X = OiPr, isopropoxo)", "ωB97M-V": 73.0, "PBE0-D3(BJ)": 73.7, "r²SCAN-D4": 76.3, "ωB97M(2)": 77.8, "CCSD(T)": 78.9}, {"member": "Sc(OtBu)3 (X = OtBu, tert-butoxo)", "ωB97M-V": 74.3, "PBE0-D3(BJ)": 74.8, "r²SCAN-D4": 76.9, "ωB97M(2)": 79.6, "CCSD(T)": 81.2}], "agreement": {"margin": 4.0, "all methods": {"on_each_member's_sign": {"agree": 12, "disagree": 0, "too_close_to_tell": 2}, "on_each_pair's_order": {"agree": 78, "disagree": 1, "too_close_to_tell": 12}}, "PBE0-D3(BJ) against ωB97M-V": {"on_each_member's_sign": {"agree": 12, "disagree": 0, "too_close_to_tell": 2}, "on_each_pair's_order": {"agree": 80, "disagree": 0, "too_close_to_tell": 11}, "mean_difference": 1.51, "mean_absolute_difference_as_percent_of_the_mean_size": 3.0, "mean_absolute_difference_in_changes_between_members_as_percent_of_their_mean_size": 2.8}, "r²SCAN-D4 against ωB97M-V": {"on_each_member's_sign": {"agree": 12, "disagree": 0, "too_close_to_tell": 2}, "on_each_pair's_order": {"agree": 79, "disagree": 1, "too_close_to_tell": 11}, "mean_difference": 0.936, "mean_absolute_difference_as_percent_of_the_mean_size": 5.5, "mean_absolute_difference_in_changes_between_members_as_percent_of_their_mean_size": 5.5}, "ωB97M(2) against ωB97M-V": {"on_each_member's_sign": {"agree": 12, "disagree": 0, "too_close_to_tell": 2}, "on_each_pair's_order": {"agree": 80, "disagree": 0, "too_close_to_tell": 11}, "mean_difference": 2.07, "mean_absolute_difference_as_percent_of_the_mean_size": 5.8, "mean_absolute_difference_in_changes_between_members_as_percent_of_their_mean_size": 4.5}, "CCSD(T) against ωB97M-V": {"on_each_member's_sign": {"agree": 12, "disagree": 0, "too_close_to_tell": 2}, "on_each_pair's_order": {"agree": 79, "disagree": 0, "too_close_to_tell": 12}, "mean_difference": 1.0, "mean_absolute_difference_as_percent_of_the_mean_size": 6.3, "mean_absolute_difference_in_changes_between_members_as_percent_of_their_mean_size": 6.6}}}, {"quantity": "the saddle point's enthalpy over the separate reactants at 298 K, in kJ/mol", "methods_and_checks": ["Single points, in Gaussian bases, on PBE0-D3(BJ) structures, with shared vibrational and spin–orbit terms. CCSD(T) is in a triple-zeta basis, with MP2's correction to quadruple zeta. A member may never have been made. The check that follows covers only the members that are marked as within it. A check on 9 measured activation energies (of β-hydride elimination from alkyls of B, Al and Ga, and of the decay of SiH4, Si2H6 and GeH4) missed its marks, as only 5 gave a saddle in PBE0. With ωB97M-V added for such saddles, 9 of the same cases give one, and ωB97M-V is off by a mean of 10 kJ/mol (6.3%), and most on Si2H6, whose saddle lies under its products. Its changes between like molecules are 83% off, and too few are clear for a verdict. Any complex of the two reactants isn't calculated here. Where a Lewis acid meets a base such as NH3 or H2O, the barrier from their complex can be higher by 100 kJ/mol or more."], "members": [{"member": "ScCp3 (X = Cp)", "ωB97M-V": 29.2, "PBE0-D3(BJ)": 16.0, "r²SCAN-D4": 10.7, "ωB97M(2)": 32.4, "CCSD(T)": 27.2}, {"member": "Sc(MeCp)3 (X = MeCp, methylcyclopentadienyl)", "ωB97M-V": 24.9, "PBE0-D3(BJ)": 12.6, "r²SCAN-D4": 5.7, "ωB97M(2)": 28.2}, {"member": "ScH3 (X = H)", "note": "The saddle lies below the separate reactants, which first bind to each other.", "ωB97M-V": -70.0, "PBE0-D3(BJ)": -88.0, "r²SCAN-D4": -98.7, "ωB97M(2)": -76.3, "CCSD(T)": -82.1}, {"member": "ScMe3 (X = Me)", "note": "The saddle lies below the separate reactants, which first bind to each other.", "ωB97M-V": -57.9, "PBE0-D3(BJ)": -72.3, "r²SCAN-D4": -78.7, "ωB97M(2)": -62.8, "CCSD(T)": -68.9}, {"member": "ScEt3 (X = Et)", "note": "The saddle lies below the separate reactants, which first bind to each other.", "ωB97M-V": -40.8, "PBE0-D3(BJ)": -53.7, "r²SCAN-D4": -54.7, "ωB97M(2)": -44.1, "CCSD(T)": -48.2}, {"member": "Sc(NMe2)3 (X = NMe2, dimethylamido)", "note": "The saddle lies below the separate reactants, which first bind to each other. In enthalpy the saddle lies below the separate products, so parting those takes more than this barrier.", "ωB97M-V": -50.5, "PBE0-D3(BJ)": -59.0, "r²SCAN-D4": -58.4, "ωB97M(2)": -52.9, "CCSD(T)": -58.2}, {"member": "Sc(NEtMe)3 (X = NEtMe, ethylmethylamido)", "note": "The saddle lies below the separate reactants, which first bind to each other. In enthalpy the saddle lies below the separate products, so parting those takes more than this barrier.", "ωB97M-V": -58.5, "PBE0-D3(BJ)": -66.5, "r²SCAN-D4": -65.8, "ωB97M(2)": -58.3, "CCSD(T)": -61.7}, {"member": "Sc(OMe)3 (X = OMe, methoxo)", "note": "The saddle lies below the separate reactants, which first bind to each other. In enthalpy the saddle lies below the separate products, so parting those takes more than this barrier.", "ωB97M-V": -23.1, "PBE0-D3(BJ)": -29.1, "r²SCAN-D4": -28.8, "ωB97M(2)": -23.9, "CCSD(T)": -30.9}, {"member": "Sc(OEt)3 (X = OEt, ethoxo)", "note": "The saddle lies below the separate reactants, which first bind to each other. In enthalpy the saddle lies below the separate products, so parting those takes more than this barrier.", "ωB97M-V": -26.3, "PBE0-D3(BJ)": -32.6, "r²SCAN-D4": -31.3, "ωB97M(2)": -26.5, "CCSD(T)": -33.3}, {"member": "Sc(OiPr)3 (X = OiPr, isopropoxo)", "note": "The saddle lies below the separate reactants, which first bind to each other. In enthalpy the saddle lies below the separate products, so parting those takes more than this barrier.", "ωB97M-V": -30.5, "PBE0-D3(BJ)": -36.8, "r²SCAN-D4": -34.9, "ωB97M(2)": -29.4, "CCSD(T)": -36.0}, {"member": "Sc(OtBu)3 (X = OtBu, tert-butoxo)", "note": "The saddle lies below the separate reactants, which first bind to each other. In enthalpy the saddle lies below the separate products, so parting those takes more than this barrier.", "ωB97M-V": -31.6, "PBE0-D3(BJ)": -37.4, "r²SCAN-D4": -35.4, "ωB97M(2)": -29.9}], "agreement": {"margin": 4.0, "all methods": {"on_each_member's_sign": {"agree": 11, "disagree": 0}, "on_each_pair's_order": {"agree": 47, "disagree": 0, "too_close_to_tell": 8}}, "PBE0-D3(BJ) against ωB97M-V": {"on_each_member's_sign": {"agree": 11, "disagree": 0}, "on_each_pair's_order": {"agree": 51, "disagree": 0, "too_close_to_tell": 4}, "mean_difference": -10.2, "mean_absolute_difference_as_percent_of_the_mean_size": 25.2, "mean_absolute_difference_in_changes_between_members_as_percent_of_their_mean_size": 13.4}, "r²SCAN-D4 against ωB97M-V": {"on_each_member's_sign": {"agree": 11, "disagree": 0}, "on_each_pair's_order": {"agree": 50, "disagree": 0, "too_close_to_tell": 5}, "mean_difference": -12.3, "mean_absolute_difference_as_percent_of_the_mean_size": 30.5, "mean_absolute_difference_in_changes_between_members_as_percent_of_their_mean_size": 26.7}, "ωB97M(2) against ωB97M-V": {"on_each_member's_sign": {"agree": 11, "disagree": 0}, "on_each_pair's_order": {"agree": 50, "disagree": 0, "too_close_to_tell": 5}, "mean_difference": -0.764, "mean_absolute_difference_as_percent_of_the_mean_size": 6.2, "mean_absolute_difference_in_changes_between_members_as_percent_of_their_mean_size": 10.4}, "CCSD(T) against ωB97M-V": {"on_each_member's_sign": {"agree": 9, "disagree": 0}, "on_each_pair's_order": {"agree": 32, "disagree": 0, "too_close_to_tell": 4}, "mean_difference": -7.08, "mean_absolute_difference_as_percent_of_the_mean_size": 16.5, "mean_absolute_difference_in_changes_between_members_as_percent_of_their_mean_size": 11.8}}}]}